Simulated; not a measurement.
{"formula": "HfRhIn", "space_group": "Cmcm", "property": "orbital make-up of the electronic states", "method": {"name": "r²SCAN, with Löwdin's projections of the states", "program": "our DFT code", "known_error": "In our tests on 61 crystals, our DFT code and VASP agreed within 0.05 eV on a centre and 1 point on a share nine times in ten, but another choice of orbitals often changes a share by 10 to 60% of itself, and typically moves a centre by 0.1 eV, or by 0.3 for an early metal's d and 0.7 for a metal's p."}, "notes": ["Our DFT code projects the states on free atoms' orbitals, made orthogonal by Löwdin's method, and our own script averages over energy, so counts and shares are approximate.", "A shell's centre is the mean energy of the middle 80% of its filled states, over all its element's atoms, and its marks are the means around their 10% and 90% points. Its count includes its share of the bonds, so a formally empty shell has one too.", "Energies are from the Fermi level, and states are counted down to −12 eV, or −17 for Hf 5d, In 5s and In 5p. A shell may have gaps between its marks, so its centre is a mean and needn't be a level. Weight in a distant band can pull a mark far out, and the centre too.", "Densities of states are of both spins, and are converged to about 5%, except beside narrow peaks and in dips. Those at the Fermi level are averaged over about 0.1 eV, so beside a steep edge they take in its tail.", "The rest of the states lies in shells that aren't named, such as most elements' outer s, or in no orbital, as between the atoms. Most metals' empty p shells aren't projected on, so their neighbours' counts and shares take in part of that weight.", "These states are calculated without spin–orbit coupling, which would split Hf 5d and In 5p."], "structure": {"cell": {"a": 4.469, "b": 8.846, "c": 5.626}, "sites": [["Hf", "4c", 0, 0.3043, 0.25], ["Rh", "4c", 0, 0.6195, 0.25], ["In", "4a", 0, 0, 0]], "relaxed_in": "r²SCAN", "starting_structure": "a calculated one from the Alexandria database"}, "values": {"filled_shells": {"Hf 5d": {"electrons_per_atom": 2.9, "centre_eV": -2.48, "lower_mark_eV": -5.5, "upper_mark_eV": -0.5}, "Rh 4d": {"electrons_per_atom": 8.3, "centre_eV": -2.8, "lower_mark_eV": -4.1, "upper_mark_eV": -1.3}, "In 5s": {"electrons_per_atom": 1.0, "centre_eV": -6.79, "lower_mark_eV": -8.9, "upper_mark_eV": -2.2}, "In 5p": {"electrons_per_atom": 2.4, "centre_eV": -3.5, "lower_mark_eV": -6.9, "upper_mark_eV": -0.6}}, "states_at_the_fermi_level_per_eV_per_atom": 0.3, "mean_states_per_eV_per_atom_in_ranges_from_the_fermi_level": {"−1.5 to 0 eV": 0.61, "−0.3 to 0 eV": 0.39, "0 to 0.3 eV": 0.27, "0 to 1.5 eV": 0.49}, "shares_at_the_fermi_level_percent": {"Hf 5d": 50, "Rh 4d": 22, "In 5p": 19, "In 5s": 1, "the rest": 8}, "states_at_the_fermi_level_per_eV_per_atom_of_its_element": {"Hf 5d": 0.44, "Rh 4d": 0.2, "In 5s": 0.011, "In 5p": 0.17}}, "ground_state": {"method": "r²SCAN", "program": "our DFT code", "energy_above_hull_meV_per_atom": 83, "magnetic_order": "none"}, "notes_on_the_results": {"notes": ["Within 1.5 eV of the Fermi level the density of states, per eV and atom and averaged over about 0.1 eV, is highest (0.86) at the lower end of that range. Within 1.5 eV of the Fermi level it is lowest (0.27) at +0.10 eV.", "The remaining notes are on the crystal's structure and ground state.", "Another structure of this formula, one built by analogy with a form of HfRhGa, in space group P-62m, lies 33 meV per atom below the crystal."]}, "run_times": {"this_property": ["Our DFT code, r²SCAN single point with density of states (6 atoms, 567 k-points, 3,468-point k-mesh for the density of states): 34 s on 16 vCPUs (Intel Xeon)."]}}